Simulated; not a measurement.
{"series": "H2O* + O* → 2 OH* on Rh(211)", "what_changes": "the layer that covers the face", "about": "These values are gathered from the members' own records, and the series may have further members that aren't given here. A pair of members is compared in the methods that have both. The methods disagree on it if two put it in opposite orders, each by more than any stated margin, and it's otherwise too close to tell if one is within that margin. Signs are counted likewise. A percentage is null where the mean size is within the margin. Agreement between methods doesn't show that they're right.", "quantities": [{"quantity": "the top above the reactants, in eV", "methods_and_checks": ["Plane-wave PAW DFT. rev-vdW-DF2 made the structures and vibrations, from starts that learned potentials proposed, and r²SCAN+rVV10, optB88-vdW and RPBE are single points on those structures. optB88-vdW is close kin to rev-vdW-DF2, so their agreement shows little. RPBE has no dispersion, so it binds large fragments too weakly, to the slab and to each other. A star marks what is adsorbed. Energies are electronic, with no zero-point energy unless they say so. PET-MAD ran with D3 dispersion. A covered cell keeps its whole layer, and no barrier to getting through that is counted. Against 15 barriers of small molecules on Ru, Rh, Ir and NiAl, derived from measurements (three are those of functionals that match molecular beams, one of them RPBE), the mean absolute error was 0.41 eV (46% of the mean size) in rev-vdW-DF2, 0.50 (55%) in r²SCAN+rVV10, 0.35 (39%) in optB88-vdW and 0.16 (18%) in RPBE. On average rev-vdW-DF2 put the 7 from the gas 0.56 eV (77%) too low, the 5 splittings on the surface 0.29 eV (31%) too low and the 3 recombinations 0.28 eV (22%) too high. In rev-vdW-DF2, 29 differences between them of over 0.2 eV (0.87 on average) were 58% off, and 86% had the right sign. So rev-vdW-DF2 missed our pass mark (0.2 eV and 25%, with differences under 50% off and 85% right in sign). RPBE met it. Trends between faces are barely tested. No measured case had a halogen, a precursor or a large ligand, or was on Mo or a silicide. That check is of clean faces. Among spectators only two values were checked, water's binding among O on Ru and CO's barrier to burning among O on Rh (with 0.44 of a layer, against the measured 0.5), and the mean absolute error was 0.18 eV (20% of the mean size) in rev-vdW-DF2, 0.33 (37%) in r²SCAN+rVV10, 0.18 (21%) in optB88-vdW and 0.27 (30%) in RPBE. These are too few for a pass."], "members": [{"member": "none", "rev-vdW-DF2": 0.07, "r²SCAN+rVV10": 0.03, "optB88-vdW": 0.06, "RPBE": 0.27}, {"member": "O*, 8 in the cell, or 7.5 a nm²", "note": "Its own record lists doubts. ", "rev-vdW-DF2": 0.17, "r²SCAN+rVV10": 0.16, "optB88-vdW": 0.21, "RPBE": 0.31}], "agreement": {"margin": 0.05, "all methods but RPBE": {"on_each_member's_sign": {"agree": 1, "disagree": 0, "too_close_to_tell": 1}, "on_each_pair's_order": {"agree": 1, "disagree": 0}}, "all methods": {"on_each_member's_sign": {"agree": 1, "disagree": 0, "too_close_to_tell": 1}, "on_each_pair's_order": {"agree": 0, "disagree": 0, "too_close_to_tell": 1}}, "r²SCAN+rVV10 against rev-vdW-DF2": {"on_each_member's_sign": {"agree": 1, "disagree": 0, "too_close_to_tell": 1}, "on_each_pair's_order": {"agree": 1, "disagree": 0}, "mean_difference": -0.025, "mean_absolute_difference_as_percent_of_the_mean_size": 20.8, "mean_absolute_difference_in_changes_between_members_as_percent_of_their_mean_size": 30.0}, "optB88-vdW against rev-vdW-DF2": {"on_each_member's_sign": {"agree": 2, "disagree": 0}, "on_each_pair's_order": {"agree": 1, "disagree": 0}, "mean_difference": 0.015, "mean_absolute_difference_as_percent_of_the_mean_size": 20.8, "mean_absolute_difference_in_changes_between_members_as_percent_of_their_mean_size": 50.0}, "RPBE against rev-vdW-DF2": {"on_each_member's_sign": {"agree": 2, "disagree": 0}, "on_each_pair's_order": {"agree": 0, "disagree": 0, "too_close_to_tell": 1}, "mean_difference": 0.17, "mean_absolute_difference_as_percent_of_the_mean_size": 141.7, "mean_absolute_difference_in_changes_between_members_as_percent_of_their_mean_size": 60.0}}}]}